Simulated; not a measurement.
{"formula": "Cs2CdFe(CN)6", "space_group": "Fm-3m", "property": "elastic stiffness", "method": {"name": "r²SCAN, from the stresses under strains of about 1% with the atoms relaxed, at 0 K", "program": "dft", "known_error": "In our tests of r²SCAN on semiconductors and insulators without moments, the bulk modulus was typically 6% from the measured one (167 crystals), and the shear modulus 4%, mostly too high (57)."}, "notes": ["The constants are the independent ones, in Voigt's notation.", "The first three moduli are a polycrystal's, as Hill's means of Reuss's and Voigt's bounds, and they give the sound speeds and the Debye temperature. The hydrostatic bulk modulus is a single crystal's, in the limit of zero pressure. The minimum conductivity is Cahill's estimate of what vibrations alone would carry in the same solid fully disordered, at high temperature, and isn't the crystal's.", "An elastically stable crystal can still have unstable vibrations.", "The remaining notes are on the crystal's structure and ground state.", "The gap in r²SCAN is typically 20 to 30% too narrow, by our tests."], "caution": "Some of these results are doubtful; see the notes after them.", "structure": {"cell": {"a": 10.711}, "sites": [["Cs", "8c", 0.25, 0.25, 0.25], ["Cd", "4a", 0, 0, 0], ["Fe", "4b", 0.5, 0.5, 0.5], ["C", "24e", 0.325, 0, 0], ["N", "24e", 0.216, 0, 0]], "relaxed_in": "r²SCAN", "starting_structure": "a calculated one from the Materials Project"}, "values": {"bulk_modulus_GPa": 54.3, "shear_modulus_GPa": 11.3, "young_modulus_GPa": 31.7, "poisson_ratio": 0.4, "elastically_stable": true, "elastic_constants_GPa": {"C11": 99.8, "C12": 31.5, "C44": 4.2}, "density_g_per_cm3": 3.19, "hydrostatic_bulk_modulus_GPa": 54.3, "bulk_modulus_bounds_GPa": [54.3, 54.3], "shear_modulus_bounds_GPa": [6.4, 16.2], "universal_anisotropy_index": 7.6, "bulk_over_shear_modulus": 4.8, "young_moduli_along_x_y_z_GPa": [84.7, 84.7, 84.7], "linear_compressibilities_along_x_y_z_per_TPa": [6.14, 6.14, 6.14], "longitudinal_sound_speed_km_per_s": 4.66, "transverse_sound_speed_km_per_s": 1.88, "mean_sound_speed_km_per_s": 2.13, "debye_temperature_K": 237, "minimum_lattice_thermal_conductivity_W_per_m_K": 0.65}, "ground_state": {"method": "r²SCAN", "program": "dft", "energy_above_hull_meV_per_atom": 12, "magnetic_order": "none"}, "notes_on_the_results": {"notes": ["The crystal is so anisotropic that its polycrystal's shear modulus, and what follows from that, is only a rough guide."]}, "run_times": {"this_property": ["r²SCAN relaxation in a fixed cell for the elastic constants, 3 runs (16 atoms, 4×4×4 k-mesh): from 12 s (2 steps) to 39 s (5 steps) on 4 vCPUs, summing to 65 s."]}}